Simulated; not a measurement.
{"formula": "Mn2CoAl", "space_group": "F-43m", "property": "phonon spectrum", "method": {"name": "harmonic phonons by finite displacements in r²SCAN", "program": "The DFT code for the forces and phonopy 4.13 for the interpolation, with our own scripts for the force constants and sums", "known_error": "In our tests on crystals that r²SCAN makes magnetic metals, the highest optical frequency at Γ, without any longitudinal shift, was typically 4% from the measured one and at worst 19% (12 crystals), but it gave a stable ferromagnet (hcp Co) a large imaginary mode in two programs."}, "notes": ["The force constants are from frozen waves at 3 distinct wavevectors, on a superlattice that is at least 8 Å across.", "The electrons are smeared by 0.15 eV, which weakens any anomaly that comes from the Fermi surface.", "On a superlattice under 10 Å across the displacements may be off by 5% or more, since it has few of the long waves on which they rest.", "The sums over the modes are given whether or not the crystal survives to each temperature, and leave out anharmonicity, thermal expansion, the electrons' part and the spins' part.", "The forces are those of its calculated ferrimagnetic order at 0 K.", "The k-points can move a metal's low modes far: in our tests a denser mesh raised one by half in one metal, and made a large imaginary one real in another.", "An instability that the Fermi surface causes between the calculated wavevectors could be missed, as could a weak one to a uniform strain.", "The Debye temperature is that of a Debye spectrum with the same mean frequency, and can lie far from the usual one, which rests on the sound waves.", "The dispersion's lines are in the reciprocal axes of the conventional cell, and run from Γ up to the wave that doubles the primitive cell. A point with * is interpolated, which is least sure for the lowest branches, and can make a real mode imaginary. On a superlattice under 10 Å across, a low mode with * can be off by half or more, as one was in our test of HfVGe.", "The remaining notes are on the crystal's structure and ground state.", "A real form can lie above another if it is made at high pressure or temperature. DFT can also misrank two forms, as r²SCAN puts rutile above anatase, and hcp Co above bcc.", "r²SCAN puts the magnetic metals Cr, Fe and Co too low in energy beside many of their compounds, so one that has been made can seem unstable, most of all where that element is among its competing phases.", "r²SCAN can give a metal moments that are too large, or that the real one lacks, and can choose the wrong order.", "r²SCAN's large moments on Mn made several metals' volumes over 5% too large in our tests."], "caution": "Some of these results are doubtful; see the notes after them.", "values": {"has_imaginary_modes": false, "highest_frequency_cm-1": 360, "optical_frequencies_at_gamma_cm-1": [240, 240, 240, 256, 256, 256, 352, 352, 352], "frequencies_at_zone_boundary_cm-1": {"X": [144, 144, 201, 201, 215, 229, 243, 244, 244, 308, 360, 360], "L": [149, 149, 170, 170, 190, 230, 244, 267, 267, 324, 354, 354]}, "dispersion_cm-1": {"(ζ, 0, 0)": {"ζ = 0": [0, 0, 0, 240, 240, 240, 256, 256, 256, 352, 352, 352], "ζ = 1/4*": [64, 64, 73, 218, 218, 240, 253, 268, 268, 348, 352, 352], "ζ = 1/2*": [123, 123, 139, 185, 185, 238, 246, 270, 270, 336, 355, 355], "ζ = 3/4*": [154, 154, 176, 176, 191, 236, 241, 258, 258, 319, 358, 358], "ζ = 1": [144, 144, 201, 201, 215, 229, 243, 244, 244, 308, 360, 360]}, "(ζ, ζ, 0)": {"ζ = 0": [0, 0, 0, 240, 240, 240, 256, 256, 256, 352, 352, 352], "ζ = 1/4*": [57, 89, 122, 205, 210, 235, 254, 267, 271, 345, 352, 353], "ζ = 1/2*": [104, 159, 171, 187, 222, 223, 242, 250, 264, 333, 350, 355], "ζ = 3/4*": [133, 164, 185, 198, 208, 220, 244, 245, 264, 320, 349, 358], "ζ = 1": [144, 144, 201, 201, 215, 229, 243, 244, 244, 308, 360, 360]}, "(ζ, ζ, ζ)": {"ζ = 0": [0, 0, 0, 240, 240, 240, 256, 256, 256, 352, 352, 352], "ζ = 1/8*": [43, 43, 80, 220, 231, 231, 261, 261, 267, 349, 352, 352], "ζ = 1/4*": [85, 85, 150, 200, 213, 213, 265, 265, 265, 342, 353, 353], "ζ = 3/8*": [123, 123, 184, 190, 190, 215, 249, 267, 267, 331, 354, 354], "ζ = 1/2": [149, 149, 170, 170, 190, 230, 244, 267, 267, 324, 354, 354]}}, "density_of_states": {"bin_width_cm-1": 20, "percent_of_modes": [0, 0, 0, 1, 1, 2, 4, 8, 8, 10, 8, 10, 13, 10, 0, 1, 7, 18]}, "mean_frequency_cm-1": 238, "mean_frequency_by_element_cm-1": {"Mn": 219, "Co": 209, "Al": 304}, "debye_temperature_of_the_mean_frequency_K": 457, "widest_gap_cm-1": 36, "branch_groups": [{"branches": 9, "range_cm-1": [0, 272], "kinetic_energy_percent": {"Mn": 60, "Co": 32}}, {"branches": 3, "range_cm-1": [308, 360], "kinetic_energy_percent": {"Al": 75, "Mn": 20}}], "zero_point_energy_meV_per_atom": 44.3, "vibrational_free_energy_meV_per_atom": {"50 K": 44, "100 K": 43, "200 K": 32, "298 K": 11, "600 K": -94, "1000 K": -291}, "vibrational_entropy_J_per_K_mol_atoms": {"50 K": 0.9, "100 K": 5.3, "200 K": 16.0, "298 K": 24.4, "600 K": 40.7, "1000 K": 53.3}, "isochoric_heat_capacity_J_per_K_mol_atoms": {"50 K": 2.7, "100 K": 10.9, "200 K": 19.4, "298 K": 22.2, "600 K": 24.2, "1000 K": 24.7}, "isochoric_specific_heat_at_298_K_J_per_g_K": 0.453, "mean_on_site_force_constant_N_per_m": {"Mn": 169, "Co": 164, "Al": 156}, "rms_displacement_along_one_axis_at_298_K_Å": {"Mn": 0.066, "Co": 0.066, "Al": 0.071}, "rms_displacement_along_one_axis_at_0_K_Å": {"Mn": 0.04, "Co": 0.039, "Al": 0.048}}, "structure": {"cell": {"a": 5.838}, "sites": [["Mn", "4a", 0, 0, 0], ["Mn", "4c", 0.25, 0.25, 0.25], ["Co", "4b", 0.5, 0.5, 0.5], ["Al", "4d", 0.75, 0.75, 0.75]], "relaxed_in": "r²SCAN", "starting_structure": "a calculated one from the Materials Project"}, "ground_state": {"method": "r²SCAN", "program": "dft", "energy_above_hull_meV_per_atom": 29, "magnetic_order": "ferrimagnetic"}, "notes_on_the_results": {"notes": ["The zone's boundary is listed only where a wave doubles the cell. The softest mode there has 51% of its kinetic energy on Mn, 38% on Co and 11% on Al, and moves the atoms mostly across the wavevector.", "It's calculated as a metal, without LO–TO splitting, so if the real crystal has a gap, the top of each band of modes may be too low.", "The remaining notes are on the crystal's structure and ground state.", "The crystal lies 29 meV per atom above another structure of this formula, one from our own calculations in space group Fm-3m."]}, "run_times": {"this_property": ["r²SCAN single point (4 atoms, 14×14×14 k-mesh, spin-polarised): 21 s on 4 vCPUs (AMD EPYC).", "r²SCAN single point, 10 runs (spin-polarised): from 40 s (4 atoms, 14×14×14 k-mesh) to 1.7 min (8 atoms, 1,372 k-points) on 16 vCPUs (AMD EPYC), summing to 12 min.", "phonopy, phonon spectrum and thermal properties from given force constants (4 atoms): 1 s on 4 vCPUs (AMD EPYC).", "phonopy, phonon density of states from given force constants (4 atoms): 2 s on 4 vCPUs (AMD EPYC).", "phonopy, phonon dispersion from given force constants (4 atoms): 2 s on 4 vCPUs (AMD EPYC).", "Together these used 3.1 vCPU-hours."]}}